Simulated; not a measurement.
{"formula": "Cs2LiNd(BO3)2", "space_group": "Pbcm", "property": "band gap", "method": {"name": "HSE06, without phonons or spin–orbit coupling", "program": "our DFT code"}, "notes": ["Real 4f levels can lie within the gap, and absorb light below it.", "The remaining notes are on the crystal's structure and ground state.", "Nd is calculated as trivalent, with its 4f electrons held in the core, so their moment and levels are left out. Its PAW file is pslibrary's, regenerated with an added f projector that was set by agreement with VASP."], "structure": {"cell": {"a": 7.223, "b": 9.976, "c": 10.338}, "sites": [["Cs", "8e", 0.2243, 0.0771, 0.0531], ["Li", "4d", 0.0519, 0.3381, 0.25], ["Nd", "4d", 0.3585, 0.7254, 0.25], ["B", "4c", 0.8084, 0.25, 0], ["B", "4d", 0.343, 0.4316, 0.25], ["O", "4c", 0.6158, 0.25, 0], ["O", "4d", 0.1892, 0.5134, 0.25], ["O", "4d", 0.3201, 0.294, 0.25], ["O", "4d", 0.4834, 0.9883, 0.25], ["O", "8e", 0.1018, 0.7118, 0.6112]], "relaxed_in": "r²SCAN", "starting_structure": "a measured one from the Crystallography Open Database"}, "values": {"band_gap_eV": 6.34, "gap_type": "direct", "valence_top_at": "Γ", "conduction_bottom_at": "Γ", "least_direct_gap_eV": 6.34}, "ground_state": {"method": "r²SCAN", "program": "our DFT code", "energy_above_hull_meV_per_atom": 0, "band_gap_eV": 5.34, "magnetic_order_without_4f_moments": "none"}, "notes_on_the_results": {"on_the_method": {"known_error": "In our tests on 19 crystals other than halides to which it gave over 6 eV, HSE06 missed the measured gap, mostly an edge of absorption, by 0.65 eV on average, and was usually too narrow."}}, "run_times": {"this_property": ["Our DFT code, HSE06 single point with band energies (48 atoms, 12 k-points, bands at 6 k-points): 6.4 min on 32 vCPUs (AMD EPYC)."]}}